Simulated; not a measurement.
{"formula": "La3Pt7Cu2", "space_group": "R-3m", "property": "Bader charges", "method": {"name": "r²SCAN, with Bader's analysis of the density", "program": "our DFT code", "known_error": "In our tests on over 100 crystals, our DFT code's and VASP's mean charges of an element differed by 0.01 e in the median, and by about 0.3 e at most, in perchlorates, where our DFT code's match a calculation with all the electrons."}, "notes": ["Sites are numbered by element in the order of the structure's list, and are given only where an element's atoms differ by 0.05 e or more.", "A Bader charge is not an oxidation state: in a salt it's usually smaller, and in an alloy it also counts how the atoms share the space.", "Our own script averages the atoms' charges, and gives any maximum of the density on a bond between two like atoms of a non-metal or metalloid to those atoms.", "Electrons between the atoms, as in an electride, count as an atom's unless the density has a maximum there.", "The values leave out spin–orbit coupling."], "values": {"mean_charges_e": {"La": 1.61, "Pt": -0.73, "Cu": 0.15}, "charges_of_unlike_sites_e": {"La1": 1.68, "La2": 1.57, "Pt1": -0.69, "Pt2": -0.74}, "mean_basin_volumes_Å3": {"La": 19.9, "Pt": 20.0, "Cu": 12.2}}, "structure": {"cell": {"a": 5.483, "c": 25.825}, "sites": [["La", "3a", 0, 0, 0], ["La", "6c", 0, 0, 0.1394], ["Pt", "3b", 0, 0, 0.5], ["Pt", "18h", 0.1656, 0.8344, 0.2538], ["Cu", "6c", 0, 0, 0.3333]], "relaxed_in": "r²SCAN", "starting_structure": "a calculated one from the Alexandria database"}, "ground_state": {"method": "r²SCAN", "program": "our DFT code", "energy_above_hull_meV_per_atom": 13, "magnetic_order": "none"}, "run_times": {"this_property": ["Our DFT code, r²SCAN single point with Bader charges (12 atoms, 500 k-points): 42 s on 4 vCPUs (AMD EPYC)."]}}